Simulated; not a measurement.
{"formula": "BaGe2P2", "space_group": "P4_2mc", "property": "point defect", "of": {"defect": "P vacancy"}, "method": {"name": "DD-RSH-CAM supercell at one k-point, with the atoms held where r²SCAN left them after a search in PBEsol, and corrected for its size", "program": "VASP 6.6.1, with our DFT code for the band gap and the permittivities, and pydefect 0.10.1 for the correction", "known_error": "Seven anion vacancies' levels were 0.2 eV from measured ones on average."}, "notes": ["Charges from +3 to −1 were calculated, in a supercell of 60 atoms whose images lie 10.8 Å apart. There, at one mean-value k-point, away from Γ, VASP relaxed 15 defect structures with PBEsol, and then, with r²SCAN, the best at each charge that the defect held. A relaxation stops, often at its first step in the second functional, once it is predicted to gain under 4 meV more in the first or 8 meV in the second, and that gain is counted. One that runs out of steps may have up to 50 meV left. The size correction (after Kumagai and Oba) uses a static permittivity of 16.9 to 19.1 by axis."], "caution": "Some of these results are doubtful; see the notes after them.", "structure": {"cell": {"a": 7.66, "c": 8.54}, "sites": [["Ba", "2a", 0, 0, 0], ["Ba", "2c", 0, 0.5, 0.0287], ["Ge", "4e", 0.1666, 0.5, 0.6174], ["Ge", "4e", 0.3321, 0.5, 0.369], ["P", "8f", 0.2349, 0.2503, 0.7588]], "relaxed_in": "r²SCAN", "starting_structure": "a measured one from the Crystallography Open Database"}, "values": {"host_band_gap_eV": 1.23, "stable_charges": [1, 0, -1], "transition_levels": [{"charges": "+1/0", "above_valence_band_eV": 0.6, "below_conduction_band_eV": 0.63}, {"charges": "0/-1", "above_valence_band_eV": 0.73, "below_conduction_band_eV": 0.5}]}, "ground_state": {"method": "r²SCAN", "program": "our DFT code", "energy_above_hull_meV_per_atom": 0, "magnetic_order": "none"}, "notes_on_the_results": {"notes": ["VASP then ran DD-RSH-CAM on three of the defect's structures and on the perfect cell, with the atoms held. Those are the states that were stable in r²SCAN or might become so, and the hybrid hasn't tested any other charge. The valence-band top is the perfect cell's highest level, moved by r²SCAN's step from its k-point to the true top, and the gap of 1.2 eV is DD-RSH-CAM's by our DFT code. DD-RSH-CAM's share of exact exchange falls from 100% at short range to 9% at long range, which is the inverse of the crystal's electronic permittivity, and is half way between at 0.4 Å.", "As the Fermi level rises through the gap, the defect's charge goes from +1 to 0, then −1. (+1/0) lies 0.60 eV above the valence-band top and 0.63 eV below the conduction-band bottom. (0/−1) lies 0.73 eV above the valence-band top and 0.50 eV below the conduction-band bottom.", "Counting from the valence-band top, the study from r²SCAN's energies, in HSE06's gap of 1.3 eV, has (+1/0) at 0.55 eV; (0/−1) at 0.72 eV. That puts (+1/0) 0.70 eV and (0/−1) 0.53 eV below HSE06's conduction-band bottom. Not all of that study's levels are settled.", "At a charge of +1, its 2 nearest Ge (at first 2.32 Å away) move about 0.2 Å inwards. At a charge of 0, with one unpaired electron and 40% of the atoms' spin on two Ge, its 2 nearest Ge (at first 2.32 Å away) move about 0.25 Å inwards. At a charge of −1, its 2 nearest Ge (at first 2.32 Å away) move by 0.2 to 0.4 Å inwards.", "The charge 0 is stable by only 0.07 eV, which is within this method's error, so it may not be stable at all.", "The remaining notes are on the crystal's structure and ground state.", "At its size, the gap in r²SCAN is typically 20 to 40% too narrow, by our tests, and can be under half the real one."]}, "run_times": {"this_property": ["Our DFT code, r²SCAN DFPT permittivity and Born charges with their ground state (20 atoms, 48 k-points, 192-point k-mesh for the density and further k-points of its own for the field's response): 2.2 min on 16 vCPUs (AMD EPYC).", "Our DFT code, RPA@r²SCAN dielectric matrix at one q-point with its ground state (20 atoms, 1 k-point, 2,090 empty bands, 100 eV screening cutoff): 63 s on 16 vCPUs (Intel Xeon).", "Our DFT code, DD-RSH-CAM single point (20 atoms, 32 k-points): 99 s on 32 vCPUs (AMD EPYC).", "Our DFT code, DD-RSH-CAM's screened stand-in single point with band energies (20 atoms, 32 k-points, bands at 2 k-points): 2.1 min on 32 vCPUs (AMD EPYC).", "Our DFT code, r²SCAN single point (20 atoms, 3×3×3 k-mesh): 14 s on 4 vCPUs (AMD EPYC).", "Our DFT code, HSE06 single point with band energies (20 atoms, 32 k-points, bands at 2 k-points): 2.1 min on 32 vCPUs (AMD EPYC).", "Our DFT code, r²SCAN single point with band energies (20 atoms, 54 k-points, bands at 4 k-points): 35 s on 4 vCPUs (AMD EPYC).", "Our DFT code, r²SCAN DFPT Γ-point phonons, permittivity and Born charges with their ground state (20 atoms, 48 k-points, 192-point k-mesh for the density and further k-points of its own for the field's response): 12 min on 4 vCPUs (Intel Xeon 6975P-C).", "pydefect, finite-size charge corrections, 17 runs: 1 to 3 s each on 4 vCPUs, summing to 34 s.", "Its runs, timed or not, include those on the perfect crystal, and the semilocal search for the defect's structures."]}}